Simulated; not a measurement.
{"formula": "Pd8Te", "space_group": "I4/mmm", "property": "plasma frequency and Fermi velocity", "method": {"name": "r²SCAN", "program": "The DFT code and BoltzTraP2 26.3.1", "known_error": "In our tests on 28 metals, its plasma frequencies missed the measured ones by 13% in the median and were mostly too high, most of all in the magnets Fe and FeSn, at 1.7 and 2.6 times the measured."}, "notes": ["BoltzTraP2 interpolated the bands from 357 irreducible k-points. The sums over the Fermi surface are at 300 K, without spin–orbit coupling. The plasma frequency is Drude's, unscreened. All electrons are taken to have one mean free path λ, which isn't calculated. Correlations that make electrons heavier are left out."], "structure": {"cell": {"a": 8.32, "c": 4.049}, "sites": [["Pd", "8h", 0.3314, 0.3314, 0], ["Pd", "8i", 0.3343, 0, 0], ["Te", "2a", 0, 0, 0]], "relaxed_in": "r²SCAN", "starting_structure": "a calculated one from the Alexandria database"}, "values": {"plasma_frequency_eV": 4.3, "rms_fermi_velocity_1e5_m_per_s": 3.3, "resistivity_times_mean_free_path_1e-16_ohm_m2": 10.4, "lowest_plasma_frequency_eV": 4.15, "highest_plasma_frequency_eV": 4.6, "resistivity_times_mean_free_path_along_best_axis_1e-16_ohm_m2": 9.37, "resistivity_times_mean_free_path_along_worst_axis_1e-16_ohm_m2": 10.9}, "ground_state": {"method": "r²SCAN", "program": "dft", "energy_above_hull_meV_per_atom": 12, "magnetic_order": "none"}, "notes_on_the_results": {"notes": ["The plasma frequency is 4.15 eV in the ab plane and 4.60 along c, with a root mean square of 4.30. On their own k-mesh, these sums have 1.01 states per eV and atom at the Fermi level.", "The resistivity times λ is 10.9 × 10⁻¹⁶ Ω m² in the ab plane and 9.37 along c, with a harmonic mean of 10.4."]}, "run_times": {"this_property": ["r²SCAN single point with band energies, 2 runs (9 atoms, 320 k-points): 15 s (bands at 78 k-points) and 22 s (bands at 150 k-points) on 4 vCPUs (AMD EPYC).", "r²SCAN single point with band energies, 3 runs (9 atoms, 320 k-points): from 10 s (bands at 357 k-points) to 12 s (bands at 320 k-points) on 16 vCPUs (AMD EPYC), summing to 33 s.", "BoltzTraP2, band interpolation and Boltzmann transport, 3 runs (9 atoms, 7 bands): from 5 s (78 irreducible k-points) to 5 s (357 irreducible k-points) on 4 vCPUs (AMD EPYC), summing to 15 s.", "Together these used 12 vCPU-minutes."]}}